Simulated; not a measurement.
{"formula": "V6RhCu", "space_group": "Pm-3", "property": "relaxed structure and formation energy", "method": {"name": "r²SCAN", "program": "dft", "known_error": "On alloys and other crystals with few anions or none in our tests, it missed measured formation enthalpies by 0.05 eV per atom and volumes by 1.5% on average. Its competing phases and elements may have used any of our builds. Put on one zero, their energies agreed within 0.13 meV per atom in nine of ten, but about one magnetic run in fifty ended in another state."}, "notes": ["A learned potential took the relaxation's first steps, and DFT finished it. No distortion of lower symmetry was looked for, except any that an order of spins or orbitals brings, so the crystal may be unstable against one.", "The hull is built from a list of measured and predicted phases of these elements, in the same method. Most of those were relaxed by a learned potential and then loosely by DFT, which in a few left the potential's cell as it was.", "In our tests the cohesive energies of 22 transition metals missed by 0.4 eV per atom on average, and a compound carries its elements' errors in proportion.", "The states at the Fermi level are averaged over about 0.1 eV.", "The formation energy is relative to bcc V, fcc Rh and fcc Cu.", "Our list of phases has no other structure of this formula, so none was compared."], "structure": {"cell": {"a": 4.712}, "sites": [["V", "6f", 0.2506, 0, 0.5], ["Rh", "1a", 0, 0, 0], ["Cu", "1b", 0.5, 0.5, 0.5]], "relaxed_in": "r²SCAN", "before_relaxation": {"source": "a calculated one, made by putting other elements into a structure from the Materials Project or the Crystallography Open Database and relaxing it with the learned potential PET-OMat", "space_group": "Pm-3", "cell": {"a": 4.742}, "sites": [["V", "6f", 0.2501, 0, 0.5], ["Rh", "1a", 0, 0, 0], ["Cu", "1b", 0.5, 0.5, 0.5]]}}, "values": {"formation_energy_eV_per_atom": -0.172, "energy_above_hull_meV_per_atom": 34, "cohesive_energy_eV_per_atom": 4.84, "band_gap_eV": 0.0, "states_at_fermi_level_per_eV_per_atom": 0.87, "unenhanced_sommerfeld_coefficient_mJ_per_K2_per_mol_of_atoms": 2.05, "density_g_per_cm3": 7.5, "volume_Å3_per_atom": 13.07, "magnetic_order": "none", "dimensions_of_bonding": 3, "is_polar": false, "nearest_neighbours_Å": {"V–V": 2.35, "V–Cu": 2.63, "V–Rh": 2.64}, "neighbours": {"V": "10 V (1 at 2.35, 1 at 2.36 and 8 at 2.89 Å), 2 Cu at 2.63 Å and 2 Rh at 2.64 Å", "Rh": "12 V at 2.64 Å [icosahedron]", "Cu": "12 V at 2.63 Å [icosahedron]"}, "lowest_mixture_of_other_formulas": [{"formula": "V7Rh", "space_group": "I4/mmm", "share_of_atoms": 0.75, "formation_energy_eV_per_atom": -0.214, "structure_is_from": "Alexandria"}, {"formula": "V3Rh", "space_group": "Pm-3n", "share_of_atoms": 0.125, "formation_energy_eV_per_atom": -0.365, "structure_is_from": "the Materials Project"}, {"formula": "Cu", "share_of_atoms": 0.125}], "energy_above_that_mixture_meV_per_atom": 34}, "notes_on_the_results": {"notes": ["No lower state came from starting with parallel or opposed spins."]}, "run_times": {"relaxation_and_ground_state": ["The learned potential PET-OMat, first guess at the structure, which DFT may not use (8 atoms): 6 s on 4 vCPUs (Intel Xeon).", "r²SCAN single point, 8 runs (8 atoms): from 6 s to 84 s (both of those: 432 k-points, spin-polarised, light settings) on 4 vCPUs, summing to 2.6 min.", "r²SCAN single point, 3 runs (16 atoms, spin-polarised, light settings): from 11 s (6×6×6 k-mesh) to 35 s (216 k-points) on 16 vCPUs (AMD EPYC), summing to 58 s.", "r²SCAN relaxation (8 atoms, 432 k-points, 4 steps): 18 s on 4 vCPUs (Intel Xeon Platinum 8259CL).", "r²SCAN single point with band energies (8 atoms, 432 k-points, bands at 121 k-points): 7 s on 4 vCPUs (AMD EPYC 9R45).", "Together these used 28 vCPU-minutes."]}}